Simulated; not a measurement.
{"material": "amorphous SiO₂/largely crystalline HfO₂ with an oxide layer of 50% Hg and 50% Sn", "family": "dipole layers between amorphous silica and largely crystalline hafnia", "design": {"dopant": "Hg", "codopant": "Sn", "share": 50}, "added_cations_1e14_per_cm2": {"Hg": 3.63, "Sn": 3.63}, "method": "Learned potentials made this structure. NEP89 quenched the two films, and PET-MAD relaxed them, and then, with every mass set to 25 u, melted the middle of the stack at 5000 K, held it at 3200 K for 4.5 ps, cooled it to 1400 K in 9 ps and then to 100 K, and relaxed it. r²SCAN at 500 eV (PAW, Γ point, dipole correction) then relaxed it for up to 12 steps, towards 0.12 eV/Å. Atoms tagged 0 stayed where the potentials put them, and those tagged 2 moved as one body. The undoped stacks' and crystalline oxides' values were calculated beforehand in the DFT code, with the same PAW files. A threshold shift is the vacuum step of a blank, which is the same stack with a layer of HfO₂, less this stack's.", "check_against_measurements": "This method missed its check: for six elements, differences between mean shifts were 0.32 V off, where 0.25 was allowed and predicting no change gives 0.44. That supports a large change's direction, and not its size. The other quantities are unchecked. No measured shift was compared for Hg. No measured shift was compared for Sn.", "limits": "There is no silicon channel, gate metal or fixed charge, and the layer was put at the interface by hand. The potentials have no explicit long-range electrostatics. PET-MAD's energies favour large dipoles more than r²SCAN's do, so it probably exaggerates differences between layers. The slab's free faces can set its gap. The melt's height is fixed by an assumed volume for each oxide, which the added thickness mostly repeats.", "note": "This is one small glass. Its step scatters from glass to glass by 0.6 to 1.2 V, depending on the layer, so only the mean of many is a prediction. A state's shares are as the DFT code divides it among the atoms, and another division would give other shares.", "zero_of_the_shifts": "The blank only adds HfO₂ to HfO₂, which should shift nothing, yet its vacuum step lies 0.26 ± 0.05 V from that of the stack with no layer, for an unknown cause. So the zero of these shifts is unsure by about that much, and those from the blank were mostly more negative than the measured ones.", "threshold_shift_of_all_cells_V": {"mean": -0.387, "standard_error": 0.074, "cells": 104, "mean_from_the_stack_with_no_layer": -0.126}, "r2SCAN": {"vacuum_step_hafnia_less_silica_eV": 0.396, "slab_gap_eV": 1.096, "highest_filled_state_shares": {"Si": 0.0, "O": 0.96, "Hf": 0.03, "Sn": 0.01, "Hg": 0.0}, "lowest_empty_state_shares": {"Si": 0.05, "O": 0.49, "Hf": 0.0, "Sn": 0.0, "Hg": 0.46}, "threshold_shift_V": -2.798, "largest_force_left_eV_per_angstrom": 0.105, "dopants": {"Hg": {"effective_coordination_number": 2.12, "oxygen_bond_angstrom": 2.05, "share_of_its_oxygens_on_Si": 0.75, "share_of_its_oxygens_on_Hf": 0.5}, "Sn": {"effective_coordination_number": 5.59, "oxygen_bond_angstrom": 2.068, "share_of_its_oxygens_on_Si": 0.23, "share_of_its_oxygens_on_Hf": 0.91}}, "Si_O_Si_bridges": 40, "oxygens_on_one_Si": 17, "O_O_bonds": 0}, "structure_from_the_learned_potentials": {"cell_angstrom": [10.5, 10.5, 29.0], "elements": "Si O O O O O Si Si Si O O Si O O O O Si O Si O O Si Si O O O Si O O Si O O Si Si O Si O Si O O Si Si Si O O O O O Si O O O O O O O O O Si O O O Si O Si O Si O O O Si O Hf Hf Hf O O O O O O O O O O O O Hf Hf Hf O O Hf Hf Hf O Hf Hf O Hf Hf O O O O O Hf O O O Hf Hf O Hf O O O Hf O Hf O O O O O O O O Hf O O O O O O Hf Hf Hf O Hf O O O O O O Sn Hg Hg O O O Sn Sn O O Hg O Hg O O O O Sn", "tags": "11100010111010010101100000010100011110001100100101010010101101101001010122221122211221111112112221212121112211112111221221111222221221212221112211111111111111111111", "positions_angstrom": [[10.435, 8.039, 11.02], [8.946, 5.227, 9.787], [4.882, 2.256, 11.208], [1.648, 9.165, 5.546], [3.771, 7.743, 5.169], [7.476, 1.032, 5.81], [8.283, 4.25, 10.88], [8.667, 5.42, 8.223], [2.799, 6.214, 15.176], [0.272, 4.086, 13.074], [2.53, 5.001, 14.133], [5.131, 8.196, 5.956], [7.6, 7.405, 18.154], [7.151, 5.95, 8.103], [3.136, 3.356, 7.112], [1.563, 7.282, 15.039], [9.757, 3.975, 6.2], [4.202, 6.92, 14.786], [4.71, 3.02, 7.084], [4.909, 2.678, 13.962], [1.875, 4.57, 9.147], [0.182, 9.459, 6.162], [2.316, 7.725, 5.865], [6.136, 0.165, 7.832], [9.752, 8.157, 5.825], [8.655, 4.036, 7.389], [6.038, 0.501, 6.272], [2.649, 3.017, 12.457], [9.465, 2.635, 5.395], [1.936, 5.939, 10.095], [4.958, 1.707, 6.146], [1.26, 6.576, 5.446], [10.224, 6.617, 6.01], [4.075, 2.28, 12.616], [8.521, 3.332, 14.362], [1.85, 4.401, 12.829], [9.497, 9.983, 19.508], [5.891, 5.716, 7.114], [1.317, 1.88, 8.413], [0.708, 3.971, 6.917], [5.981, 2.522, 10.026], [5.561, 7.76, 14.679], [0.189, 0.71, 8.572], [9.818, 6.382, 7.582], [5.168, 9.319, 14.808], [0.458, 9.828, 7.738], [9.933, 0.17, 5.447], [6.764, 3.903, 10.399], [9.016, 1.282, 6.163], [9.434, 5.864, 14.533], [6.062, 6.858, 5.94], [9.965, 0.626, 10.025], [9.345, 1.273, 7.784], [4.539, 5.926, 8.005], [3.188, 7.006, 9.779], [2.402, 7.455, 7.475], [1.04, 9.216, 10.884], [9.585, 5.311, 5.272], [9.295, 4.572, 13.62], [2.138, 5.412, 11.604], [4.741, 8.423, 7.526], [9.38, 7.605, 16.634], [8.772, 1.334, 10.942], [5.104, 2.772, 8.628], [7.858, 8.372, 16.641], [5.697, 9.625, 5.449], [1.774, 3.389, 7.983], [0.566, 6.819, 10.129], [5.662, 4.224, 6.514], [8.852, 8.434, 10.388], [3.788, 7.325, 8.282], [7.215, 1.365, 10.21], [4.401, 4.597, 23.391], [7.901, 9.849, 23.41], [6.151, 1.932, 22.295], [7.901, 0.817, 22.017], [10.06, 7.642, 12.541], [0.976, 7.544, 18.213], [6.152, 8.555, 23.779], [4.402, 3.344, 21.807], [7.904, 8.598, 21.824], [5.867, 1.666, 16.448], [0.773, 5.042, 18.177], [6.149, 5.744, 23.824], [6.148, 0.498, 23.831], [6.196, 2.208, 20.163], [6.121, 4.631, 16.112], [8.78, 0.369, 14.446], [4.472, 8.642, 19.656], [6.246, 5.863, 17.665], [6.154, 7.512, 20.265], [4.401, 0.816, 22.009], [4.827, 0.69, 15.039], [0.865, 3.584, 19.662], [4.4, 9.851, 23.406], [0.9, 0.818, 22.01], [0.901, 4.598, 23.397], [7.987, 3.542, 19.618], [4.403, 8.596, 21.823], [6.099, 0.915, 18.417], [7.899, 4.596, 23.395], [8.271, 9.014, 15.048], [2.651, 0.501, 23.827], [7.955, 1.983, 18.258], [2.665, 9.918, 19.901], [2.817, 4.645, 19.599], [2.652, 7.186, 22.304], [9.647, 3.305, 23.77], [6.232, 10.021, 19.915], [2.678, 7.428, 20.159], [4.409, 3.445, 19.782], [0.874, 8.925, 19.642], [9.654, 8.557, 23.78], [7.777, 8.767, 19.702], [9.695, 2.214, 20.102], [3.146, 0.886, 16.2], [7.901, 6.072, 22.011], [9.65, 1.935, 22.299], [4.373, 2.13, 18.345], [9.652, 7.188, 22.305], [2.653, 5.745, 23.825], [8.144, 4.95, 18.0], [9.592, 7.496, 20.084], [9.619, 4.712, 20.021], [2.609, 2.154, 20.185], [2.652, 3.305, 23.762], [0.896, 3.344, 21.813], [9.652, 0.5, 23.831], [2.651, 1.934, 22.293], [7.9, 3.345, 21.81], [8.357, 4.979, 12.311], [9.651, 5.745, 23.825], [0.902, 6.069, 22.011], [4.461, 10.08, 18.145], [0.901, 8.595, 21.823], [10.177, 7.708, 14.665], [0.901, 9.852, 23.406], [6.152, 7.187, 22.303], [6.15, 3.303, 23.764], [2.72, 0.852, 18.461], [4.494, 7.038, 18.268], [9.553, 1.011, 16.127], [4.402, 6.07, 22.006], [2.651, 8.557, 23.777], [9.164, 2.901, 10.969], [3.705, 0.716, 13.074], [9.682, 6.231, 18.427], [7.586, 7.901, 11.987], [7.565, 9.592, 8.891], [8.813, 0.624, 12.363], [6.213, 7.324, 13.271], [0.138, 9.741, 14.188], [6.708, 3.031, 15.172], [2.528, 6.242, 18.407], [7.526, 9.734, 17.55], [5.96, 4.614, 19.234], [1.527, 0.041, 15.389], [6.906, 1.109, 14.345], [2.258, 10.148, 12.107], [0.971, 2.231, 18.161], [6.526, 7.462, 16.019], [1.001, 10.239, 17.988], [2.965, 5.552, 16.613], [9.797, 1.016, 18.156]]}, "structure_after_r2SCAN": {"cell_angstrom": [10.5, 10.5, 29.0], "elements": "Si O O O O O Si Si Si O O Si O O O O Si O Si O O Si Si O O O Si O O Si O O Si Si O Si O Si O O Si Si Si O O O O O Si O O O O O O O O O Si O O O Si O Si O Si O O O Si O Hf Hf Hf O O O O O O O O O O O O Hf Hf Hf O O Hf Hf Hf O Hf Hf O Hf Hf O O O O O Hf O O O Hf Hf O Hf O O O Hf O Hf O O O O O O O O Hf O O O O O O Hf Hf Hf O Hf O O O O O O Sn Hg Hg O O O Sn Sn O O Hg O Hg O O O O Sn", "tags": "11100010111010010101100000010100011110001100100101010010101101101001010122221122211221111112112221212121112211112111221221111222221221212221112211111111111111111111", "positions_angstrom": [[10.436, 8.078, 10.79], [8.946, 5.243, 9.779], [4.886, 2.198, 11.123], [1.648, 9.165, 5.546], [3.771, 7.743, 5.169], [7.476, 1.032, 5.81], [8.268, 4.257, 10.856], [8.667, 5.42, 8.223], [2.835, 6.22, 14.933], [0.258, 4.027, 12.969], [2.552, 4.923, 14.0], [5.131, 8.196, 5.956], [7.599, 7.518, 17.836], [7.151, 5.95, 8.103], [3.136, 3.356, 7.112], [1.601, 7.281, 14.74], [9.757, 3.975, 6.2], [4.205, 6.93, 14.454], [4.71, 3.02, 7.084], [4.841, 2.727, 13.807], [1.898, 4.575, 9.12], [0.182, 9.459, 6.162], [2.316, 7.725, 5.865], [6.136, 0.165, 7.832], [9.752, 8.157, 5.825], [8.655, 4.036, 7.389], [6.038, 0.501, 6.272], [2.614, 3.04, 12.21], [9.465, 2.635, 5.395], [1.924, 5.964, 10.034], [4.958, 1.707, 6.146], [1.26, 6.576, 5.446], [10.224, 6.617, 6.01], [4.018, 2.293, 12.485], [8.546, 3.341, 14.283], [1.817, 4.38, 12.708], [9.505, 10.098, 19.194], [5.891, 5.716, 7.114], [1.317, 1.88, 8.413], [0.708, 3.971, 6.917], [5.994, 2.518, 9.994], [5.536, 7.817, 14.398], [0.189, 0.71, 8.572], [9.818, 6.382, 7.582], [5.125, 9.365, 14.534], [0.458, 9.828, 7.738], [9.933, 0.17, 5.447], [6.756, 3.906, 10.368], [9.016, 1.282, 6.163], [9.509, 5.897, 14.384], [6.062, 6.858, 5.94], [9.98, 0.645, 10.008], [9.345, 1.273, 7.784], [4.539, 5.926, 8.005], [3.205, 7.017, 9.773], [2.402, 7.455, 7.475], [1.072, 9.224, 10.672], [9.585, 5.311, 5.272], [9.316, 4.568, 13.549], [2.026, 5.488, 11.554], [4.741, 8.423, 7.526], [9.401, 7.716, 16.358], [8.756, 1.355, 10.856], [5.104, 2.772, 8.628], [7.847, 8.452, 16.353], [5.697, 9.625, 5.449], [1.774, 3.389, 7.983], [0.569, 6.848, 9.924], [5.662, 4.224, 6.514], [8.872, 8.473, 10.121], [3.788, 7.325, 8.282], [7.228, 1.378, 10.108], [4.434, 4.73, 23.07], [7.934, 9.983, 23.088], [6.183, 2.066, 21.973], [7.934, 0.951, 21.696], [10.009, 7.687, 12.293], [1.036, 7.707, 17.874], [6.185, 8.688, 23.457], [4.435, 3.477, 21.485], [7.937, 8.732, 21.503], [5.86, 1.729, 16.209], [0.812, 5.197, 17.864], [6.181, 5.878, 23.502], [6.18, 0.632, 23.509], [6.231, 2.346, 19.848], [6.109, 4.712, 15.82], [8.736, 0.41, 14.279], [4.509, 8.777, 19.341], [6.252, 5.975, 17.373], [6.19, 7.619, 19.933], [4.434, 0.95, 21.688], [4.774, 0.726, 14.878], [0.909, 3.727, 19.35], [4.433, 9.985, 23.085], [0.933, 0.951, 21.689], [0.933, 4.732, 23.075], [7.998, 3.678, 19.307], [4.436, 8.73, 21.501], [6.128, 1.042, 18.163], [7.932, 4.73, 23.073], [8.245, 9.039, 14.742], [2.683, 0.634, 23.506], [7.973, 2.124, 17.93], [2.708, 10.051, 19.585], [2.842, 4.789, 19.295], [2.685, 7.32, 21.982], [9.68, 3.438, 23.448], [6.261, 10.133, 19.619], [2.699, 7.57, 19.838], [4.429, 3.589, 19.477], [0.912, 9.053, 19.33], [9.686, 8.691, 23.458], [7.804, 8.876, 19.404], [9.722, 2.338, 19.766], [3.094, 1.007, 15.956], [7.934, 6.206, 21.69], [9.683, 2.069, 21.977], [4.402, 2.262, 18.055], [9.685, 7.322, 21.983], [2.685, 5.879, 23.503], [8.165, 5.083, 17.673], [9.626, 7.61, 19.749], [9.644, 4.832, 19.685], [2.632, 2.305, 19.866], [2.685, 3.439, 23.441], [0.929, 3.478, 21.491], [9.685, 0.634, 23.51], [2.684, 2.068, 21.971], [7.933, 3.479, 21.488], [8.331, 4.977, 12.276], [9.683, 5.879, 23.503], [0.935, 6.203, 21.689], [4.503, 10.209, 17.811], [0.934, 8.729, 21.501], [10.219, 7.754, 14.442], [0.934, 9.985, 23.084], [6.184, 7.321, 21.981], [6.182, 3.436, 23.442], [2.748, 1.004, 18.179], [4.528, 7.178, 17.962], [9.599, 1.072, 15.887], [4.435, 6.204, 21.684], [2.684, 8.691, 23.455], [9.156, 2.914, 10.897], [3.628, 0.746, 12.947], [9.71, 6.348, 18.12], [7.641, 7.965, 11.824], [7.578, 9.59, 8.824], [8.765, 0.582, 12.225], [6.147, 7.403, 12.958], [0.135, 9.778, 13.935], [6.68, 3.076, 14.969], [2.561, 6.394, 18.122], [7.515, 9.84, 17.198], [5.993, 4.732, 18.921], [1.47, 0.126, 15.184], [6.884, 1.185, 14.105], [2.162, 10.196, 11.999], [1.005, 2.388, 17.848], [6.533, 7.515, 15.699], [1.02, 10.394, 17.716], [3.061, 5.628, 16.384], [9.831, 1.169, 17.906]]}, "run_times": ["melt and quench of 2 cells with the learned potential PET-MAD, 64 runs (164 atoms): 2,399 to 5,592 s each on 4 vCPUs (AMD EPYC, Intel Xeon).", "r²SCAN relaxation, 123 runs (164 atoms): 128 to 1,615 s each on 16 vCPUs (AMD EPYC, Intel Xeon).", "HSE06 single point, 4 runs (164 atoms): 412 to 1,012 s each on 16 vCPUs (AMD EPYC, Intel Xeon)."]}